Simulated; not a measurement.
{"formula": "La2AgZn3Ge4", "space_group": "P-4m2", "property": "optical response and colour of a metal", "method": {"name": "r²SCAN", "program": "dft", "known_error": "In our tests on 21 metals, its reflectance near 633 nm missed the measured one by 4 percentage points in the median, but by 19 to 28 in copper, TiN and AuAl₂, and in an earlier test by 38 in VN."}, "notes": ["The spectrum is that of independent particles, without local fields or spin–orbit coupling. The free electrons' damping isn't calculated, but taken as 0.1 eV. The transitions between bands are smeared by 0.1 eV, and their lifetimes, which would smooth peaks and dips, are left out.", "A reflectance is a flat surface's at normal incidence, and the colour is that of its mirror reflection in daylight. They and ε are means over polarisations. The film is free-standing and has that mean ε, and the sunlight is AM1.5G. The sphere is far smaller than the wavelength, and a value for a range is a mean over photon energy.", "r²SCAN misplaces the f levels of La, so the transitions from or to them are unreliable.", "The lowest plasmon is taken as the first energy at which ε₁ rises through zero with an ε₂ under 2, or under 5 if that zero is sharp. The strongest peak of energy loss can lie far higher. Over 8 eV ε₁ often grazes zero, so the plasmon can be many eV wide, and another zero could have counted. Its energy hasn't been tested against measurement."], "values": {"unscreened_plasma_energy_of_free_electrons_eV": 4.42, "least_unscreened_plasma_energy_over_polarisations_eV": 1.59, "polarisation_of_plasmon_and_onset": "across c", "lowest_plasmon_eV": 13.9, "interband_onset_eV": null, "reflectance_percent": {"450 nm": 58, "550 nm": 56, "633 nm": 57, "650 nm": 57}, "permittivity_at_633_nm": {"ε1": 0.62, "ε2": 25}, "interband_ε2": {"0.5 eV": 28, "0.75 eV": 31, "1 eV": 29, "1.25 eV": 32, "1.5 eV": 28, "2 eV": 25, "3 eV": 17, "5 eV": 7.5}, "colour_CIELAB": {"L*": 80, "a*": 0, "b*": -1, "C*": 1}, "sunlight_absorbed_by_an_opaque_piece_percent": 40, "daylight_through_a_10_nm_film_percent": 18, "width_of_hyperbolic_range_eV": 0.23, "absorption_of_a_small_sphere_in_water_um2_per_um3": {"400 to 700 nm": 12, "700 to 1350 nm": 4.4}, "mean_interband_ε2_from_800_to_2500_nm": 30}, "structure": {"cell": {"a": 4.412, "c": 10.34}, "sites": [["La", "2g", 0, 0.5, 0.2541], ["Ag", "1a", 0, 0, 0], ["Zn", "1b", 0.5, 0.5, 0], ["Zn", "2g", 0, 0.5, 0.6249], ["Ge", "1c", 0.5, 0.5, 0.5], ["Ge", "1d", 0, 0, 0.5], ["Ge", "2g", 0, 0.5, 0.8595]], "relaxed_in": "r²SCAN", "starting_structure": "a calculated one from the Alexandria database"}, "ground_state": {"method": "r²SCAN", "program": "dft", "energy_above_hull_meV_per_atom": 13, "magnetic_order": "none"}, "notes_on_the_results": {"notes": ["The free electrons' plasma energy is 4.42 eV (5.3 across c and 1.6 along c). The plasmon is given for light polarised across c, where the crystal conducts best. That polarisation's ε₁ first rises through zero at 1.50 eV, but with an ε₂ of 24 that is too damped to count as a plasmon. The lowest zero that is sharp, or has little loss, is the plasmon at 13.90 eV.", "Up to 8 eV, the mean ε₂ of the transitions between bands has a local peak of 33 at 1.2 eV. For light polarised across c, the ε₂ of the transitions between bands is already over 1 at 0.3 eV, the lowest energy that is looked at, so no onset is given. A clear window, in which it stays under 1 just above the plasmon, is looked for only where the plasmon lies under 5 eV.", "At 633 nm, by axis, ε is 2.1 + 23i across c and −2.4 + 30i along c. Depending on the polarisation, it reflects 55% across c and 61% along c, a contrast of 7 points by the unrounded values.", "The absorption of a small sphere of it in water has no strong, clear peak between 0.5 and 5 eV, but rises to 70 μm² per μm³ by 5 eV. The sphere's plasmon needs ε₁ near −3.5 and a small ε₂.", "From 0.32 eV to 0.55 eV the crystal is hyperbolic: ε₁ is negative for one polarisation and positive for another, and in both larger in size than ε₂. The loss matters least at 0.47 eV, where ε is −82 + 55i across c and 34 + 24i along c. Its lower end is set by the positive ε₁, and just beyond it ε is 27 + 27i along c. Its upper end is set by the negative ε₁, and just beyond it ε is −49 + 50i across c."]}, "run_times": {"this_property": ["r²SCAN single point with independent-particle optics (10 atoms, 294 k-points, 147-point k-mesh for the optics, 150 bands, k·p interpolation between the k-points): 83 s on 4 vCPUs (AMD EPYC)."]}}